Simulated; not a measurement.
{"formula": "LaPd4In6", "space_group": "I-42m", "property": "optical response and colour of a metal", "method": {"name": "r²SCAN", "program": "dft", "known_error": "In our tests on 21 metals, its reflectance near 633 nm missed the measured one by 4 percentage points in the median, but by 19 to 28 in copper, TiN and AuAl₂, and in an earlier test by 38 in VN."}, "notes": ["The spectrum is that of independent particles, without local fields or spin–orbit coupling. The free electrons' damping isn't calculated, but taken as 0.1 eV. The transitions between bands are smeared by 0.1 eV, and their lifetimes, which would smooth peaks and dips, are left out.", "A reflectance is a flat surface's at normal incidence, and the colour is that of its mirror reflection in daylight. They and ε are means over polarisations. The film is free-standing and has that mean ε, and the sunlight is AM1.5G. The sphere is far smaller than the wavelength, and a value for a range is a mean over photon energy.", "r²SCAN misplaces the f levels of La, so the transitions from or to them are unreliable.", "The lowest plasmon is taken as the first energy at which ε₁ rises through zero with an ε₂ under 2, or under 5 if that zero is sharp. The strongest peak of energy loss can lie far higher. Over 8 eV ε₁ often grazes zero, so the plasmon can be many eV wide, and another zero could have counted. Its energy hasn't been tested against measurement."], "caution": "The crystal's structure or ground state is in some doubt; see the notes after the results.", "values": {"unscreened_plasma_energy_of_free_electrons_eV": 2.91, "least_unscreened_plasma_energy_over_polarisations_eV": 2.54, "polarisation_of_plasmon_and_onset": "across c", "lowest_plasmon_eV": 11.42, "interband_onset_eV": null, "reflectance_percent": {"450 nm": 58, "550 nm": 57, "633 nm": 61, "650 nm": 61}, "permittivity_at_633_nm": {"ε1": -2.9, "ε2": 27}, "interband_ε2": {"0.5 eV": 37, "0.75 eV": 34, "1 eV": 42, "1.25 eV": 33, "1.5 eV": 24, "2 eV": 26, "3 eV": 12, "5 eV": 5.3}, "plasmonic_quality_−ε1/ε2_at_633_nm": 0.11, "colour_CIELAB": {"L*": 81, "a*": 2, "b*": 1, "C*": 3}, "sunlight_absorbed_by_an_opaque_piece_percent": 42, "daylight_through_a_10_nm_film_percent": 21, "width_of_hyperbolic_range_eV": 0.0, "absorption_of_a_small_sphere_in_water_um2_per_um3": {"400 to 700 nm": 15, "700 to 1350 nm": 4.2}, "mean_interband_ε2_from_800_to_2500_nm": 34}, "structure": {"cell": {"a": 7.034, "c": 9.923}, "sites": [["La", "2a", 0, 0, 0], ["Pd", "8i", 0.1766, 0.1766, 0.424], ["In", "4c", 0, 0.5, 0], ["In", "8i", 0.174, 0.174, 0.7033]], "relaxed_in": "r²SCAN", "starting_structure": "a calculated one from the Alexandria database"}, "ground_state": {"method": "r²SCAN", "program": "dft", "energy_above_hull_meV_per_atom": 25, "magnetic_order": "none"}, "notes_on_the_results": {"notes": ["The free electrons' plasma energy is 2.91 eV (3.1 across c and 2.5 along c). The plasmon is given for light polarised across c, where the crystal conducts best. That polarisation's ε₁ first rises through zero at 0.55 eV, but with an ε₂ of 40 that is too damped to count as a plasmon. The lowest zero that is sharp, or has little loss, is the plasmon at 11.42 eV.", "Up to 8 eV, the mean ε₂ of the transitions between bands has local peaks of 43 at 1.0 eV and 30 at 1.8 eV. For light polarised across c, the ε₂ of the transitions between bands is already over 1 at 0.3 eV, the lowest energy that is looked at, so no onset is given. A clear window, in which it stays under 1 just above the plasmon, is looked for only where the plasmon lies under 5 eV.", "At 633 nm, by axis, ε is −5.4 + 24i across c and 2.1 + 35i along c.", "The absorption of a small sphere of it in water has no strong, clear peak between 0.5 and 5 eV, but rises to 98 μm² per μm³ by 5 eV. The sphere's plasmon needs ε₁ near −3.5 and a small ε₂.", "From 1.71 eV to 1.98 eV, ε₁ is negative for one polarisation and positive for another, and that is the widest of several such stretches. But to count as hyperbolic it has to be larger in size than ε₂ in both, and no such range is 0.05 eV wide. Within that stretch it comes nearest at 1.90 eV, where ε is −5.2 + 25i across c and 7.4 + 36i along c.", "The remaining notes are on the crystal's structure and ground state.", "Another structure of this formula, one from Alexandria in space group P-6m2, lies 7 meV per atom below the crystal."]}, "run_times": {"this_property": ["r²SCAN single point with independent-particle optics (11 atoms, 6×6×6 k-mesh, 185 bands, k·p interpolation between the k-points): 80 s on 4 vCPUs (AMD EPYC)."]}}